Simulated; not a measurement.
{"formula": "Al4SiC4", "space_group": "P6_3mc", "property": "point defect", "of": {"defect": "C on Si's site"}, "method": {"name": "HSE06 supercell at one k-point, with the atoms held where r²SCAN left them after a search in PBEsol, and corrected for its size", "program": "VASP 6.6.1, with our DFT code for the band gap and the permittivities, and pydefect 0.10.1 for the correction", "known_error": "This sort of defect wasn't checked systematically, but donors' levels deeper than 0.1 eV were 0.3 eV from measured ones on average, and anion vacancies' 0.5 eV; it binds localised holes less deeply than our study in r²SCAN, by up to 2 eV in the widest gaps."}, "notes": ["Charges from +2 to −2 were calculated, in a supercell of 126 atoms whose images lie 8.7 Å apart. There, at one mean-value k-point, away from Γ, VASP relaxed 18 defect structures with PBEsol, and then, with r²SCAN, the best at each charge that the defect held. A relaxation stops, often at its first step in the second functional, once it is predicted to gain under 4 meV more in the first or 8 meV in the second, and that gain is counted. One that runs out of steps may have up to 50 meV left. The size correction (after Kumagai and Oba) uses a static permittivity of 13.6 to 16.2 by axis.", "An electron that might trap itself beside it wasn't sought.", "The remaining notes are on the crystal's structure and ground state.", "The gap in r²SCAN is typically 20 to 30% too narrow, by our tests."], "caution": "Some of these results are doubtful; see the notes after them.", "values": {"stable_charges": null, "transition_levels": null}, "structure": {"cell": {"a": 3.276, "c": 21.689}, "sites": [["Al", "2a", 0, 0, 0], ["Al", "2b", "1/3", "2/3", 0.0849], ["Al", "2b", "1/3", "2/3", 0.3035], ["Al", "2b", "1/3", "2/3", 0.8956], ["Si", "2a", 0, 0, 0.1858], ["C", "2a", 0, 0, 0.1], ["C", "2a", 0, 0, 0.3488], ["C", "2b", "1/3", "2/3", 0.2132], ["C", "2b", "1/3", "2/3", 0.9836]], "relaxed_in": "r²SCAN", "starting_structure": "a measured one from the Crystallography Open Database"}, "ground_state": {"method": "r²SCAN", "program": "our DFT code", "energy_above_hull_meV_per_atom": 51, "magnetic_order": "none"}, "notes_on_the_results": {"notes": ["VASP then ran HSE06 on four of the defect's structures and on the perfect cell, with the atoms held. Those are the states that were stable in r²SCAN or might become so, and the hybrid hasn't tested any other charge. The valence-band top is the perfect cell's highest level, moved by r²SCAN's step from its k-point to the true top, and the gap of 1.9 eV is HSE06's by our DFT code.", "Its levels in HSE06 aren't settled, since not every run finished soundly.", "Counting from the valence-band top, the study from r²SCAN's energies, in the same gap, has (+1/0) at 0.42 eV. That study's energy at a charge of +1 isn't plain r²SCAN's, whose self-interaction tends to spread a carrier. The trapped hole's energy is taken from its orbital, as calculated in the same structure without that carrier.", "These further numbers aren't settled. By HSE06's own states, at +1, 0 and −1, (+1/0) lies 0.52 eV above the valence-band top.", "The remaining notes are on the crystal's structure and ground state.", "Learned potentials relaxed some other structures of this formula and put them higher, and DFT didn't calculate them, so one may still be lower."]}, "run_times": {"this_property": ["Our DFT code, r²SCAN single point (18 atoms, 98 k-points): 9 s on 4 vCPUs (Intel Xeon).", "Our DFT code, HSE06 single point (18 atoms, 128 k-points): 42 s on 16 vCPUs (AMD EPYC).", "Our DFT code, r²SCAN single point with band energies (18 atoms, 162 k-points, bands at 4 k-points): 12 s on 4 vCPUs (AMD EPYC).", "Our DFT code, r²SCAN DFPT Γ-point phonons, permittivity and Born charges with their ground state (18 atoms, 128 k-points, further k-points of its own for the field's response): 30 s on 16 vCPUs (AMD EPYC).", "pydefect, finite-size charge corrections, 24 runs: 2 to 13 s each on 4 vCPUs (AMD EPYC), summing to 89 s.", "Its runs, timed or not, include those on the perfect crystal, and the semilocal search for the defect's structures."]}}